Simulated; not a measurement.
{"formula": "RbAg3HfSe4", "space_group": "P-43m", "property": "orbital make-up of the electronic states", "method": {"name": "r²SCAN+rVV10, with Löwdin's projections of the states", "program": "our DFT code", "known_error": "In our tests on 61 crystals, our DFT code and VASP agreed within 0.05 eV on a centre and 1 point on a share nine times in ten, but another choice of orbitals often changes a share by 10 to 60% of itself, and typically moves a centre by 0.1 eV, or by 0.3 for an early metal's d and 0.7 for a metal's p."}, "notes": ["Our DFT code projects the states on free atoms' orbitals, made orthogonal by Löwdin's method, and our own script averages over energy, so counts and shares are approximate.", "A shell's centre is the mean energy of the middle 80% of its filled states, over all its element's atoms, and its marks are the means around their 10% and 90% points. Its count includes its share of the bonds, so a formally empty shell has one too.", "Energies are from the valence-band top, and states are counted down to −12 eV, or −17 for Rb 4p, Hf 5d and Se 4p. A shell may have gaps between its marks, so its centre is a mean and needn't be a level. Weight in a distant band can pull a mark far out, and the centre too.", "The shares of the highest filled and the lowest empty state are means over any states that are degenerate with them. Those within 0.3 eV can differ, since a flatter band nearby can outweigh that state.", "These states are calculated without spin–orbit coupling, which would split Hf 5d, Rb 4p and Se 4p.", "The remaining notes are on the crystal's structure and ground state.", "r²SCAN+rVV10 puts Cu's and Ag's filled d levels too high, so such a compound's gap is typically 0.6 to 1.1 eV too narrow, and can close."], "caution": "Some of these results are doubtful; see the notes after them.", "values": {"filled_shells": {"Rb 4p": {"electrons_per_atom": 6.0, "centre_eV": -10.6, "lower_mark_eV": -10.9, "upper_mark_eV": -10.6}, "Ag 4d": {"electrons_per_atom": 9.8, "centre_eV": -3.31, "lower_mark_eV": -4.2, "upper_mark_eV": -1.7}, "Hf 5d": {"electrons_per_atom": 2.9, "centre_eV": null, "lower_mark_eV": null, "upper_mark_eV": -1.4}, "Se 4p": {"electrons_per_atom": 4.8, "centre_eV": -2.43, "lower_mark_eV": -4.3, "upper_mark_eV": -0.5}}, "shares_within_0.3_eV_of_the_valence_band_top_percent": {"Se 4p": 72, "Ag 4d": 24, "the rest": 3}, "shares_within_0.3_eV_of_the_conduction_band_bottom_percent": {"Se 4p": 5, "Hf 5d": 3, "Ag 4d": 1, "the rest": 91}, "shares_of_the_highest_filled_state_percent": {"Se 4p": 73, "Ag 4d": 25, "the rest": 2}, "shares_of_the_lowest_empty_state_percent": {"Se 4p": 2, "Ag 4d": 1, "the rest": 97}}, "structure": {"cell": {"a": 6.51}, "sites": [["Rb", "1a", 0, 0, 0], ["Ag", "3c", 0, 0.5, 0.5], ["Hf", "1b", 0.5, 0.5, 0.5], ["Se", "4e", 0.2782, 0.2782, 0.2782]], "relaxed_in": "r²SCAN+rVV10", "starting_structure": "a calculated one from the Open Quantum Materials Database"}, "ground_state": {"method": "r²SCAN+rVV10", "program": "our DFT code", "energy_above_hull_meV_per_atom": 97, "magnetic_order": "none"}, "notes_on_the_results": {"notes": ["Part of Hf 5d lies far down, among the s bands, which pull its lower mark down to −8.9 eV, and can pull its centre too, which comes out at −2.76 eV, so neither is given as a value.", "The highest energy at which Rb 4p holds most of the states is −10.56 eV, and the next band begins 5.80 eV above that.", "The rest of the states lies in shells that aren't named, such as most elements' outer s, or in no orbital, as between the atoms. At the conduction-band bottom it is so large that the named shells are a poor description. Most metals' empty p shells aren't projected on, so their neighbours' counts and shares take in part of that weight."]}, "run_times": {"this_property": ["Our DFT code, r²SCAN+rVV10 single point with density of states (9 atoms, 4×4×4 k-mesh, 9×9×9 k-mesh for the density of states): 27 s on 16 vCPUs (Intel Xeon)."]}}